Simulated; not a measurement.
{"formula": "Er3CuSnS7", "space_group": "P6_3", "property": "point defect", "of": {"defect": "Sn on Er's site"}, "method": {"name": "r²SCAN supercell at one k-point, searched from several starting structures in PBEsol, corrected for its size, and set against HSE06's band edges", "program": "VASP 6.6.1, with our DFT code for the band edges and the permittivity, and pydefect 0.10.1 for the correction"}, "notes": ["Charges from +1 to −1 were calculated, in a supercell of 48 atoms whose images lie 9.6 Å apart. There, at one mean-value k-point, away from Γ, VASP relaxed eleven defect structures with PBEsol, and then, with r²SCAN, the best at each charge that the defect held. A relaxation stops, often at its first step in the second functional, once it is predicted to gain under 4 meV more in the first or 8 meV in the second, and that gain is counted. One that runs out of steps may have up to 50 meV left. The size correction (after Kumagai and Oba) uses a static permittivity of 14.8 to 16.1 by axis.", "The remaining notes are on the crystal's structure and ground state.", "Er is calculated as trivalent, with its 4f electrons held in the core, so their moment and levels are left out. Its PAW file is pslibrary's, regenerated with an added f projector that was set by agreement with VASP.", "r²SCAN puts Cu's and Ag's filled d levels too high, so such a compound's gap is typically 0.6 to 1.1 eV too narrow, and can close.", "The ground state's values with spin–orbit coupling are our DFT code's without it, plus the changes that VASP finds in r²SCAN, since our DFT code can't add it with our PAW files that hold 4f electrons in the core."], "caution": "Some of these results are doubtful; see the notes after them.", "values": {"host_band_gap_eV": 2.48, "stable_charges": [1, 0, -1], "transition_levels": [{"charges": "+1/0", "above_valence_band_eV": 0.75, "below_conduction_band_eV": 1.73}, {"charges": "0/-1", "above_valence_band_eV": 0.8, "below_conduction_band_eV": 1.69}], "formation_energy_with_fermi_level_at_valence_band_top_eV": {"+1": 0.17, "0": 0.92, "-1": 1.72}, "formation_energy_with_fermi_level_in_mid_gap_eV": 0.48, "growth_for_these_energies": {"favours_the_defect": "most", "chemical_potentials_from_elements_at_0_K_eV": {"Sn": -0.48, "Er": -5.28}, "in_equilibrium_with": ["the phases into which the crystal would decompose, in its place", "solid Er₂S₃ (structure by analogy)", "solid Sn₂S₃ from the Materials Project"]}, "unpaired_electrons_outside_4f_shells": {"+1": 0, "0": 1, "-1": 0}, "capture_of_a_carrier": {"charge_before": 0, "captures": "electron", "zero_phonon_line_eV": 1.69, "relaxation_energy_eV": 0.38, "mean_phonon_energy_meV": 27, "huang_rhys_factor": 14.2, "classical_barrier_to_nonradiative_capture_eV": 1.12, "emission_peak_if_radiative_eV": 1.31, "emission_width_at_300_K_eV": 0.34}}, "structure": {"cell": {"a": 9.634, "c": 6.234}, "sites": [["Er", "6c", 0.1553, 0.3604, 0], ["Cu", "2a", 0, 0, 0.1217], ["Sn", "2b", "1/3", "2/3", 0.4358], ["S", "2b", "1/3", "2/3", 0.8182], ["S", "6c", 0.0817, 0.5592, 0.2521], ["S", "6c", 0.1191, 0.2628, 0.5859]], "relaxed_in": "r²SCAN", "starting_structure": "a calculated one from the Materials Project"}, "ground_state": {"method": "r²SCAN", "program": "our DFT code", "energy_above_hull_meV_per_atom": 31, "magnetic_order_without_4f_moments": "none"}, "notes_on_the_results": {"notes": ["Aligned by the mean electrostatic potential, HSE06's valence-band top lies 0.52 eV below r²SCAN's, and its conduction-band bottom 0.17 eV above r²SCAN's, whose gap is 1.80 eV with the supercell's settings. These values leave out spin–orbit coupling, which narrows the ground state's gap by 0.02 eV. The 4f electrons of Er are held in the core, so any band edge, level or trapping that they would bring is left out. Unless it is said below, a deep level stays put while those edges move, so its depth changes by that edge's shift.", "At a charge of +1, it has 7 S at 2.55 to 3.14 Å, where Er had 7 S at 2.70 to 3.16 Å and 1 Cu at 3.11 Å (of which 1 Cu is now 3.37 Å away). At a charge of 0, with one unpaired electron and 56% of the atoms' spin on one Sn and three S, it has 7 S at 2.68 to 3.08 Å and 1 Cu at 3.25 Å, where Er had 7 S at 2.70 to 3.16 Å and 1 Cu at 3.11 Å. At a charge of −1, it has 7 S at 2.79 to 3.15 Å and 1 Cu at 3.10 Å, where Er had 7 S at 2.70 to 3.16 Å and 1 Cu at 3.11 Å.", "These energies put the crystal 31 meV per atom above its competing phases of other formulas, so it is taken as level with them, which narrows the chemical potentials' range or fixes them.", "At a charge of 0 the defect can capture an electron from the conduction-band bottom, which frees 1.69 eV. The atoms then move, by 3.1 amu^½ Å in mass-weighted distance, and give 0.38 eV to phonons, so the emission peaks at 1.31 eV. Of that relaxation, 0.14 eV is the correction for the cell's size, mostly for the ions' polarisation beyond it. The motion and its forces are only those within the cell. By the forces that set off that motion, the phonons' mean energy is 27 meV, and so the Huang–Rhys factor is 14. That makes the band 0.24 eV wide at half its height in the cold, and 0.34 eV at 300 K. The two states' parabolas cross 1.1 eV up, which is the classical barrier to capture without light. Any error in HSE06's gap passes into these energies. Stiff modes rule the phonons' mean energy, so the Huang–Rhys factor is a lower bound. The electron is taken from its band's edge, though by this method it first traps itself in this crystal, by perhaps 0.24 eV, which would lower the zero-phonon line by as much. In our tests in GaN, this method's emission peaks were 0.15 to 0.9 eV too low.", "With the Fermi level less than 0.77 eV below the conduction-band bottom its energy is below zero, so it would form until it had pushed the Fermi level back.", "The charge 0 is stable by only 0.02 eV, which is within this method's error, so it may not be stable at all. Only the nearest neighbours are listed, so longer bonds may be left out. HSE06 often makes so wide a gap too narrow, by a few tenths of an eV or, in the widest, by over 2 eV, so levels may lie further from one edge or both than is given, and one just inside the true gap may be missed. The edges' error also passes into the formation energies of charged states, and of those with a shallow or localised carrier."], "on_the_method": {"known_error": "This sort of defect wasn't checked systematically, but donors' levels deeper than 0.1 eV were 0.4 eV from measured ones on average, and anion vacancies' 0.6 eV; formation energies were 0.5 eV off for Schottky and Frenkel pairs, nearly all in halides, and a like calculation of neutral oxygen vacancies was 0.8 eV off."}}, "run_times": {"this_property": ["Our DFT code, r²SCAN single point (24 atoms, 36 k-points): 29 s on 4 vCPUs (Intel Xeon).", "Our DFT code, HSE06 single point with band energies (24 atoms, 36 k-points, bands at 2 k-points): 4.6 min on 16 vCPUs (AMD EPYC).", "Our DFT code, r²SCAN single point with band energies (24 atoms, 45 k-points, bands at 4 k-points): 57 s on 4 vCPUs (Intel Xeon).", "Our DFT code, r²SCAN DFPT Γ-point phonons, permittivity and Born charges with their ground state (24 atoms, 45 k-points, 288-point k-mesh for the field's response in a reduced basis): 19 min on 16 vCPUs (AMD EPYC).", "pydefect, finite-size charge corrections, 21 runs: 2 to 4 s each on 4 vCPUs (AMD EPYC), summing to 53 s.", "Its runs, timed or not, include those on the perfect crystal, and any on an element, but not those behind its hull of competing phases."]}}